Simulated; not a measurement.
{"formula": "CuCoP2O7", "space_group": "P1", "property": "altermagnetism and spin splitting", "method": {"name": "r²SCAN+U (U = 2.3 eV on Co)", "program": "dft", "known_error": "Its classing of a given order agreed with a second analysis for all 137 antiferromagnets in our tests, so it is as sure as the calculated order and structure."}, "notes": ["The remaining notes are on the crystal's structure and ground state.", "r²SCAN binds monovalent Cu in oxides too weakly against divalent Cu and the metal, by about 0.1 eV for each Cu atom in our test against measurement. So it makes Cu₂O unstable against CuO and Cu, though the real one is stable.", "r²SCAN+U can choose the wrong magnetic order, or give one to a crystal that really has none.", "With a U, an order of the d orbitals can distort a crystal far more than it really does."], "caution": "The crystal's structure or ground state is in some doubt; see the notes after the results.", "values": {"is_altermagnet": false, "largest_spin_moment_within_a_sphere_μB": 2.57}, "structure": {"cell": {"a": 4.557, "b": 5.224, "c": 5.421, "alpha": 101.21, "beta": 100.98, "gamma": 101.15}, "sites": [["Cu", "1a", 0, 0, 0], ["Co", "1a", 0.9878, 0.6484, 0.4092], ["P", "1a", 0.4226, 0.5138, 0.895], ["P", "1a", 0.6028, 0.1022, 0.4764], ["O", "1a", 0.2383, 0.6747, 0.7544], ["O", "1a", 0.2436, 0.3532, 0.0451], ["O", "1a", 0.2897, 0.9331, 0.3097], ["O", "1a", 0.5308, 0.3134, 0.6923], ["O", "1a", 0.7271, 0.6966, 0.0687], ["O", "1a", 0.7855, 0.9341, 0.6195], ["O", "1a", 0.7885, 0.2551, 0.3254]], "relaxed_in": "r²SCAN+U (U = 2.3 eV on Co)", "starting_structure": "a calculated one from the Materials Project"}, "ground_state": {"method": "r²SCAN+U", "program": "dft", "energy_above_hull_meV_per_atom": 25, "magnetic_order": "antiferromagnetic"}, "notes_on_the_results": {"notes": ["In the calculated order, spins are opposed in all of the Co–Cu pairs at 3.14 Å and in all at 3.35 Å. The real crystal's pattern can be another.", "It isn't an altermagnet, since a translation takes one spin's atoms to the other's, which makes the two spins' bands the same at every k-point. None of the orders that were searched is one.", "The remaining notes are on the crystal's structure and ground state.", "The crystal's relaxation began in space group C2 with 11 atoms in the primitive cell, and didn't keep that symmetry.", "The crystal lies 25 meV per atom above another structure of this formula, one built by analogy with a form of ZnCoP₂O₇, in space group P2_1/c.", "The crystal has moments on Cu, which has no U, and in our tests on such compounds the gap in r²SCAN+U was typically a third of HSE06's."]}}